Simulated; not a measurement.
{"formula": "Y6SbAs2P3", "space_group": "C2/m", "property": "orbital make-up of the electronic states", "method": {"name": "r²SCAN, with Löwdin's projections of the states", "program": "our DFT code", "known_error": "In our tests on 61 crystals, our DFT code and VASP agreed within 0.05 eV on a centre and 1 point on a share nine times in ten, but another choice of orbitals often changes a share by 10 to 60% of itself, and typically moves a centre by 0.1 eV, or by 0.3 for an early metal's d and 0.7 for a metal's p."}, "notes": ["Our DFT code projects the states on free atoms' orbitals, made orthogonal by Löwdin's method, and our own script averages over energy, so counts and shares are approximate.", "A shell's centre is the mean energy of the middle 80% of its filled states, over all its element's atoms, and its marks are the means around their 10% and 90% points. Its count includes its share of the bonds, so a formally empty shell has one too.", "Energies are from the Fermi level, and states are counted down to −17 eV. A shell may have gaps between its marks, so its centre is a mean and needn't be a level. Weight in a distant band can pull a mark far out, and the centre too.", "Densities of states are of both spins, and are converged to about 5%, except beside narrow peaks and in dips. Those at the Fermi level are averaged over about 0.1 eV, so beside a steep edge they take in its tail.", "The rest of the states lies in shells that aren't named, such as most elements' outer s, or in no orbital, as between the atoms. Most metals' empty p shells aren't projected on, so their neighbours' counts and shares take in part of that weight.", "The d shell of Y is wide enough to take in part of the neighbours' states, so its weight in the filled states and at the Fermi level can be too high.", "These states are calculated without spin–orbit coupling, which would split Sb 5p."], "structure": {"cell": {"a": 17.949, "b": 4.101, "c": 8.253, "beta": 103.42}, "sites": [["Y", "4i", 0.1666, 0, 0.5865], ["Y", "4i", 0.1729, 0, 0.0834], ["Y", "4i", 0.4989, 0, 0.266], ["Sb", "2a", 0, 0, 0], ["As", "4i", 0.333, 0, 0.6656], ["P", "2c", 0, 0, 0.5], ["P", "4i", 0.3338, 0, 0.1681]], "relaxed_in": "r²SCAN", "starting_structure": "a calculated one from the Alexandria database"}, "values": {"filled_shells": {"Y 4d": {"electrons_per_atom": 1.9, "centre_eV": null, "lower_mark_eV": null, "upper_mark_eV": -1.2}, "Sb 5s": {"electrons_per_atom": 1.5, "centre_eV": -8.95, "lower_mark_eV": -9.2, "upper_mark_eV": -8.0}, "Sb 5p": {"electrons_per_atom": 3.8, "centre_eV": -1.99, "lower_mark_eV": -3.6, "upper_mark_eV": -0.8}, "As 4s": {"electrons_per_atom": 1.5, "centre_eV": -10.29, "lower_mark_eV": -10.7, "upper_mark_eV": -9.6}, "As 4p": {"electrons_per_atom": 4.0, "centre_eV": -2.17, "lower_mark_eV": -3.5, "upper_mark_eV": -1.1}, "P 3p": {"electrons_per_atom": 4.0, "centre_eV": -2.44, "lower_mark_eV": -3.6, "upper_mark_eV": -1.3}}, "states_at_the_fermi_level_per_eV_per_atom": 0.093, "mean_states_per_eV_per_atom_in_ranges_from_the_fermi_level": {"−1.5 to 0 eV": 0.38, "−0.3 to 0 eV": 0.087, "0 to 0.3 eV": 0.087, "0 to 1.5 eV": 0.2}, "shares_at_the_fermi_level_percent": {"Y 4d": 54, "P 3p": 17, "As 4p": 14, "Sb 5p": 13, "the rest": 3}, "states_at_the_fermi_level_per_eV_per_atom_of_its_element": {"Y 4d": 0.1, "Sb 5s": 0.0, "Sb 5p": 0.14, "As 4s": 0.0, "As 4p": 0.076, "P 3p": 0.063}}, "ground_state": {"method": "r²SCAN", "program": "our DFT code", "energy_above_hull_meV_per_atom": 28, "magnetic_order": "none"}, "notes_on_the_results": {"notes": ["Part of Y 4d lies far down, among the s bands, which pull its lower mark down to −8.7 eV, and can pull its centre too, which comes out at −2.80 eV, so neither is given as a value.", "Within 1.5 eV of the Fermi level the density of states, per eV and atom and averaged over about 0.1 eV, is highest (0.78) at −1.45 eV. It stays above half of that from −2.73 to −0.88 eV, which reaches beyond those 1.5 eV. Within 1.5 eV of the Fermi level it is lowest (0.082) at −0.05 eV."]}, "run_times": {"this_property": ["Our DFT code, r²SCAN single point with density of states (12 atoms, 405 k-points, 2,312-point k-mesh for the density of states): 1.7 min on 16 vCPUs (AMD EPYC)."]}}